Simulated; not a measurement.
{"formula": "UOBr", "space_group": "R-3m", "property": "band gap", "method": {"name": "HSE06, without phonons or spin–orbit coupling", "program": "dft", "known_error": "We have no test on such magnets, and in our tests on four magnetic dioxides of actinides HSE06 missed the measured gap by 0.3 eV on average."}, "notes": ["HSE06's band edges were sought on its k-mesh, at points where the ground state's bands lie at or near their edges, and where its own levels pointed to a narrower gap. So a place that symmetry doesn't fix is usually taken from those bands, and is only rough.", "HSE06 with spin–orbit coupling isn't set up here for magnets.", "Spin–orbit coupling, which is left out, splits a partly filled f shell, and may change this gap markedly.", "Coordinates of k are in the reciprocal axes of the conventional cell.", "The remaining notes are on the crystal's structure and ground state.", "A partly filled 5f shell has several states in r²SCAN, and a calculation can end in one that is up to 0.1 eV per atom above the lowest, with another gap and another ranking of the magnetic orders.", "The ground state's moments on uranium are the spins alone, without the orbital moments that spin–orbit coupling brings. The real moments on uranium, and their order, may be quite different, or they may vanish.", "r²SCAN+rVV10 can give a metal moments that are too large, or that the real one lacks, and can choose the wrong order."], "caution": "The crystal's structure or ground state is in some doubt; see the notes after the results.", "structure": {"cell": {"a": 3.891, "c": 30.765}, "sites": [["U", "6c", 0, 0, 0.2155], ["O", "6c", 0, 0, 0.1361], ["Br", "6c", 0, 0, 0.3846]], "relaxed_in": "r²SCAN+rVV10", "starting_structure": "a calculated one, made by putting other elements into a structure from the Materials Project or the Crystallography Open Database and relaxing it with the learned potential PET-OMat"}, "values": {"band_gap_eV": 0.29, "gap_type": "direct", "valence_top_at": "near k = (0.33, 0.33, 0)", "conduction_bottom_at": "near k = (0.33, 0.33, 0)", "least_direct_gap_eV": 0.29, "band_gap_with_spin_orbit_eV": null}, "ground_state": {"method": "r²SCAN+rVV10", "program": "dft", "energy_above_hull_meV_per_atom": 25, "band_gap_eV": 0.0, "band_gap_with_spin_orbit_eV": 0.0, "magnetic_order": "antiferromagnetic"}, "notes_on_the_results": {"notes": ["The remaining notes are on the crystal's structure and ground state.", "The crystal lies 25 meV per atom above another structure of this formula, one built by analogy with a form of PuOBr, in space group P4/nmm.", "r²SCAN puts the filled 5f levels of uranium too high and the empty ones too low, which can close a gap. Such salts are usually insulators, so the real crystal may well have a gap.", "Spin–orbit coupling takes the ground state's density of states at the Fermi level from 0.05 to 0.22 per eV per atom."]}, "run_times": {"this_property": ["HSE06 single point with band energies, 4 runs (6 atoms, 121 k-points, spin-polarised): from 2.6 min (bands at 4 k-points) to 6.8 min (bands at 10 k-points) on 16 vCPUs, summing to 16 min.", "PBEsol+U single point, 2 runs (6 atoms, 25 k-points, spin-polarised): 4 to 5 s each on 4 vCPUs (AMD EPYC 9R45).", "PBEsol+U search for the lowest filling of the orbitals (6 atoms, 25 k-points, spin-polarised, light settings): 8 s on 4 vCPUs (Intel Xeon 6975P-C).", "Together these used 4.2 vCPU-hours."]}}